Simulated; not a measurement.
{"formula": "Rb4Cd3Br10", "space_group": "I4/mmm", "property": "refractive index and optical absorption", "method": {"name": "r²SCAN+rVV10 by independent particles, moved to HSE06's gap, without excitons, local fields, phonons or spin–orbit coupling", "program": "dft", "known_error": "In our tests on 54 crystals with direct gaps over 1.2 eV, it missed the refractive index measured below the gap by 3% on average, while Abbe numbers were about a quarter too high, and absorption near the edge was often only half the measured."}, "notes": ["The onsets share the error of HSE06's gap. In our tests on 31 oxides and halides of Zn, Cd, Ga, In, Ge, Sn or Sb, HSE06's gap was nearly always narrower than the measured one, by 0.55 eV on average.", "The remaining notes are on the crystal's structure and ground state.", "The gap of a halide in r²SCAN+rVV10 is typically 25 to 35% too narrow, by our tests."], "caution": "Some of these results are doubtful; see the notes after them.", "structure": {"cell": {"a": 5.461, "c": 38.403}, "sites": [["Rb", "4e", 0, 0, 0.3019], ["Rb", "4e", 0, 0, 0.4321], ["Cd", "2a", 0, 0, 0], ["Cd", "4e", 0, 0, 0.1442], ["Br", "4c", 0, 0.5, 0], ["Br", "4e", 0, 0, 0.071], ["Br", "4e", 0, 0, 0.2139], ["Br", "8g", 0, 0.5, 0.1383]], "relaxed_in": "r²SCAN+rVV10", "starting_structure": "a calculated one from the Alexandria database"}, "values": {"refractive_index_at_long_wavelengths": 1.84, "electronic_permittivity": 3.38, "refractive_index_at_589_nm": 1.9, "birefringence_at_long_wavelengths": 0.003, "birefringence_at_589_nm": 0.003, "abbe_number": null, "onset_of_direct_absorption_at_1_per_μm_eV": 2.95, "onset_above_band_gap_eV": 0.57, "onset_of_direct_absorption_at_10_per_μm_eV": 5.06, "direct_absorption_at_589_nm_per_μm": 0, "efficiency_of_an_ideal_solar_cell_0.5_μm_thick_by_direct_absorption_percent": 3.9}, "ground_state": {"method": "r²SCAN+rVV10", "program": "dft", "energy_above_hull_meV_per_atom": 37, "magnetic_order": "none"}, "notes_on_the_results": {"notes": ["Every transition is moved up by 0.58 eV, which makes the least direct gap 2.94 eV, as in HSE06. The band gap in HSE06 is 2.38 eV, and without phonons nothing is absorbed between the two.", "The transition across r²SCAN+rVV10's least direct gap, at Γ, is allowed: its Kane energy 2|p|²/m is 2.39 eV, as a mean over polarisations (3.6 across c and 0.00 along c). That is summed over the 2 transitions within about 0.03 eV of the lowest. Another strong transition lies only 0.08 eV higher, and isn't counted.", "The polarisations' onsets lie close together: their spread, from where one reaches 1 per μm to where all do, is 0.08 eV.", "Up to 10 eV, the mean ε₂, smoothed by 0.1 eV, has peaks of 0.56 at 3.2 eV and 4.2 at 9.2 eV.", "The mean index rises by 0.0588 from 656 to 486 nm, for an Abbe number of 15.3, which doesn't count, since with phonons the crystal would absorb some of that light across its indirect gap.", "Sunlight (AM1.5G) offers 7.7 mA/cm² above the band gap of 2.38 eV, of which a film 500 nm thick on a mirror, with no reflection at its front, absorbs 2.1 by direct transitions. With only the radiative loss of a perfect absorber with that gap, a film's efficiency would be 3.9%. With so indirect a gap a real film also absorbs with a phonon's help, as silicon does, and could be far more efficient.", "Spin–orbit coupling, which is left out, narrows the least direct gap by 0.18 eV, and may move the onsets by as much."]}, "run_times": {"this_property": ["HSE06 single point with band energies (17 atoms, 25 k-points, bands at 5 k-points): 35 s on 16 vCPUs (Intel Xeon).", "r²SCAN+rVV10 single point with independent-particle optics (17 atoms, 25 k-points, 181 bands, k·p interpolation between the k-points): 56 s on 4 vCPUs (Intel Xeon).", "r²SCAN+rVV10 single point with independent-particle optics (17 atoms, 25 k-points, 1 k-point for the optics, 34 empty bands): 30 s on 4 vCPUs (Intel Xeon).", "Together these used 15 vCPU-minutes."]}}